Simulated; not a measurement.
{"subject": "Diffusion of one Hf adatom on V(110)", "series": ["Adatoms on V(110), in which the adatom changes", "Hf adatoms on metals' bcc (110) faces, in which the substrate's metal changes"], "substrate": "The cell has V₆₄ and one adatom, in 10.25 × 10.25 Å at 109°, and is 21.7 Å high. It was cut from the bcc crystal (a = 2.959 Å in PBEsol), with close-packed rows along x, and its lowest 32 atoms are held. The clean slab was relaxed in each semilocal method, also from one random shake, which found nothing lower by over 0.02 eV. No other reconstruction was tried, whatever the real face does.", "method": {"PBEsol": "Plane-wave PAW in the DFT code, with a cutoff of 420 eV (the middle of a smooth one), 3 × 3 k-points centred on Γ, Gaussian smearing of 0.15 eV extrapolated to zero, and a dipole correction. Sites and saddles were run without spin, unless a test of each found a lower magnetic state. Each site and saddle is converged to 0.03 eV/Å on DFT's own forces, and each saddle's DFT curvature along its path is negative or nearly zero, unless a doubt says otherwise. Forces had an SCF tolerance of 1e-6 eV an atom, which is looser than the default. Each energy had the default, and the program's search for lower electronic states. In a magnetic slab that search keeps the order of the slab's moments.", "r²SCAN+rVV10": "Converged in the same way at its own lattice constant (+0.6%), with a cutoff of 450 eV. Its points began at PBEsol's, and it had no search of its own for other sites or paths.", "RPBE": "Converged in the same way at its own lattice constant (+2.1%), with a cutoff of 420 eV. Its points began at PBEsol's, and it had no search of its own for other sites or paths.", "search": "The learned potential PET-OMat-S v1.0.0 and then PET-OMAD-S v1.0.0, corrected to this case's 14 PBEsol points, proposed the structures. From 6 unlike places it found 1 site and traced 3 paths between sites, and 2 exchanges with one surface atom, of which DFT followed the lowest if it came within about 0.6 eV of the hops. Every energy here is DFT's, but which sites a saddle joins, and the stability of each point in other directions, rest on that corrected potential. An exchange that DFT didn't follow can still end far below the adatom's lowest site.", "left_out": "The energies have no zero-point or thermal part, and no spin–orbit coupling. The cell is neutral, and the surface has no defects but those named."}, "known_errors": ["Against 87 measured barriers on flat faces, mostly of metals, r²SCAN+rVV10's median error is 26% (0.08 eV), more often too high than too low, which misses our mark of 20%. Between cases that share an adatom or a substrate and differ by over 0.1 eV, it has the right order in 169 of 186 pairs, with a mean error of 47% of the mean difference. The measurements have errors too, and those of different laboratories sometimes differ severalfold. On the 67 that all three have, the median errors are 25% in r²SCAN+rVV10, 26% in PBEsol and 19% in RPBE.", "Against 26 measured adsorption energies of metal atoms, nearly all on metals, r²SCAN+rVV10's median error is 26% (0.53 eV; always guessing the measured median gives 15%), and it binds too strongly in 21. That misses our mark of 10%.", "A harder search from other starts, begun on another potential, was made for 24 random cases of this sort. It changed none of 31 barriers by over 0.03 eV, and 2 more had a value in only one of the searches. Rearranged structures are only met by chance, and it met one over 0.1 eV below the usual search's lowest in 1 of those cases. In one its lowest site was 1.6 eV (20%) higher.", "In 15 random cases on flat metals, two more layers with a finer k-mesh and more vacuum changed barriers by a mean of 0.01 eV (2% of their mean size) and at most 0.03 eV, and adsorption energies by a mean of 0.04 eV (1% or less of their mean size) and at most 0.14 eV. In 1 case the larger cell gave no barrier. In one more the two cells' lowest sites were unlike structures, 2.8 eV apart.", "In 11 random cases on flat metals, a wider cell changed barriers by a mean of 0.01 eV (3% of their mean size) and at most 0.07 eV, and adsorption energies by a mean of 0.04 eV (1% of their mean size) and at most 0.11 eV. In one more the two cells' lowest sites were unlike structures, 1.1 eV apart."], "meanings": "An adsorption energy is from the clean slab and the free atom, and is negative where the atom binds. A barrier for hopping is the highest saddle on the lowest route that was found from the adatom's lowest site to a copy of it, less that site's energy. A structure counts as rearranged, and not as a site, if an atom of the slab has left its place, or if the adatom lies over 2 Å below where it would touch the slab from above (by covalent radii).", "doubts": ["Some of these results are doubtful; see the notes after them."], "energies_eV": {"barrier for hopping, in the easiest direction": {"PBEsol": 0.093, "r²SCAN+rVV10": 0.211, "RPBE": 0.109}, "adsorption energy": {"PBEsol": -6.364, "r²SCAN+rVV10": -5.768, "RPBE": -5.25}}, "agreement_between_methods": ["The barrier for hopping spans 0.118 eV among these 3 methods, or 86% of their mean size.", "The adsorption energy spans 1.114 eV among these 3 methods, or 19% of their mean size.", "They agree on the sign of each energy that more than one of them gives."], "rates_per_second": {"about": "At 25, 100, 250 and 400 °C, for crossing one copy of that saddle from the site that its barrier counts from, by transition-state theory with no tunnelling or recrossing. Every method takes PBEsol's prefactors, which treat the adatom alone, on a held slab, as a quantum harmonic oscillator. The prefactors haven't been checked against measurements, and an error of 0.1 eV in a barrier changes a rate 49-fold at 25 °C and 5.6-fold at 400 °C.", "hopping, in the easiest direction": {"prefactor": "1.2e12, 1.2e12, 1.2e12, 1.2e12 (from vibrations of 1.3, 1.4 and 4.1 THz at the site, and 1.5 and 4.1 THz across the saddle)", "note": "The barrier is under 3 kT from 100 °C in PBEsol, and from 250 °C in RPBE. The motion is then no longer by separate hops, and the rate is only a scale.", "PBEsol": "3.2e10, 6.7e10, 1.5e11, 2.4e11", "r²SCAN+rVV10": "3.3e8, 1.7e9, 1.1e10, 3.2e10", "RPBE": "1.7e10, 4.1e10, 1.1e11, 1.8e11", "fastest_over_slowest": "99, 39, 14, 7.6"}}, "routes_in_PBEsol": {"barrier for hopping, in the easiest direction": "Routes of this height span the whole plane. On the corrected potential one of them has 2 moves, of 2.2 and 0.7 Å, and advances by (0.9, -2.4) Å."}, "sites_and_saddles_in_PBEsol": {"lowest site": {"place": "a long bridge (the lattice's own site)", "nearest_neighbours_A": "1 V at 2.46, 1 V at 2.56, 1 V at 2.85, 1 V at 2.86", "height_over_the_clean_slab's_outermost_atom_A": 1.9, "most_displaced_atom_of_the_slab": "V, by 0.13 Å", "adatom's_Bader_charge_e": 0.22, "adatom's_Hirshfeld_moment_muB": 0.0, "change_in_the_work_function_eV": -0.74, "atoms_around_the_adatom_A": "Hf 0.00 0.00 0.00; V 0.81 1.14 -2.02; V -0.94 -1.33 -1.97; V -1.83 1.12 -1.89; V 1.67 -1.35 -1.89; V -0.08 -0.12 -3.93; V -0.13 3.50 -1.83; V 3.35 1.04 -1.83; V -3.49 -1.28 -1.84; V -0.04 -3.72 -1.84"}, "saddle of the hop": {"energy_over_the_lowest_site_eV": 0.093, "place": "a short bridge", "nearest_neighbours_A": "1 V at 2.47, 1 V at 2.48", "height_over_the_clean_slab's_outermost_atom_A": 1.92, "most_displaced_atom_of_the_slab": "V, by 0.18 Å", "adatom's_Bader_charge_e": 0.25, "adatom's_Hirshfeld_moment_muB": 0.0, "change_in_the_work_function_eV": -0.77, "adatom's_rough_share_of_the_motion_along_the_path": 0.88, "atoms_around_the_adatom_A": "Hf 0.00 0.00 0.00; V -0.49 1.32 -2.04; V 0.51 -1.33 -2.03; V -2.04 -1.12 -1.86; V 2.06 1.11 -1.86; V -3.00 1.22 -1.87; V 3.03 -1.23 -1.87; V -1.30 -0.01 -3.93; V 1.32 0.00 -3.93"}}, "clean_surface": {"work_function_eV": {"PBEsol": 4.88, "r²SCAN+rVV10": 4.93, "RPBE": 4.61}, "top_layer's_d_band_centre_from_the_Fermi_level_eV": {"PBEsol": {"V": 0.76}}, "largest_Hirshfeld_moment_of_an_atom_muB": {"PBEsol": 0.0, "r²SCAN+rVV10": 1.69, "RPBE": 0.61}}, "free_atom": {"moment_muB": {"PBEsol": 2.0, "r²SCAN+rVV10": 2.0, "RPBE": 2.0}}, "notes_on_the_results": {"doubts": ["The clean slab is magnetic in r²SCAN+rVV10 (up to 1.69 μB on an atom) and RPBE (up to 0.61 μB on an atom), but not in PBEsol. That magnetism may be an error of the functional, which its values then carry."]}, "run_times": ["r²SCAN+rVV10 relaxation of a bulk metal in the DFT code (1 atoms): 10 s on 8 vCPUs (AMD EPYC).", "r²SCAN+rVV10 relaxation of a clean slab (64 atoms): 3,314 s on 16 vCPUs (AMD EPYC).", "PBEsol relaxation of a bulk metal in the DFT code (1 atoms): 11 s on 8 vCPUs (AMD EPYC).", "PBEsol relaxation of a clean slab, 2 runs (64 atoms): 143 to 254 s each on 16 vCPUs (AMD EPYC).", "search for sites and paths on the learned potential PET-OMat-S v1.0.0 (65 atoms): 73 s on 8 vCPUs (Intel Xeon).", "PBEsol single points that steer the search in the DFT code, 3 runs (65 atoms): 10 to 28 s each on one H100.", "search for sites and paths on the learned potential PET-OMAD-S v1.0.0, corrected to the DFT points so far, 3 runs (65 atoms): 121 to 260 s each on 8 vCPUs (AMD EPYC, Intel Xeon).", "PBEsol points that settle a minimum, and its search for lower states, in the DFT code (65 atoms): 31 s on one H100.", "PBEsol points that settle a saddle, and its search for lower states, in the DFT code, 2 runs (65 atoms): 36 to 38 s each on one H100.", "PBEsol single point of a clean slab, with the search for lower states, in the DFT code (64 atoms): 211 s on 16 vCPUs (AMD EPYC).", "PBEsol states of a free atom in the DFT code (1 atoms): 22 s on 8 vCPUs (AMD EPYC).", "PBEsol single points for the adatom's vibrations in the DFT code, 2 runs (65 atoms): 17 to 33 s each on one H100.", "r²SCAN+rVV10 single point of a clean slab, with the search for lower states, in the DFT code (64 atoms): 367 s on 16 vCPUs (AMD EPYC).", "r²SCAN+rVV10 states of a free atom in the DFT code (1 atoms): 61 s on 8 vCPUs (AMD EPYC).", "r²SCAN+rVV10 points that settle a minimum, and its search for lower states, in the DFT code (65 atoms): 67 s on one H100.", "r²SCAN+rVV10 points that settle a saddle, and its search for lower states, in the DFT code, 2 runs (65 atoms): 93 to 116 s each on one H100.", "RPBE relaxation of a bulk metal in the DFT code (1 atoms): 10 s on 8 vCPUs (AMD EPYC).", "RPBE relaxation of a clean slab, 2 runs (64 atoms): 353 to 383 s each on 16 vCPUs (AMD EPYC).", "RPBE single point of a clean slab, with the search for lower states, in the DFT code (64 atoms): 347 s on 16 vCPUs (AMD EPYC).", "RPBE states of a free atom in the DFT code (1 atoms): 27 s on 8 vCPUs (AMD EPYC).", "RPBE points that settle a minimum, and its search for lower states, in the DFT code (65 atoms): 72 s on one H100.", "RPBE points that settle a saddle, and its search for lower states, in the DFT code, 2 runs (65 atoms): 85 to 90 s each on one H100."]}